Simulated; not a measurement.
{"film": "amorphous Ga–Zn oxide (Ga:Zn = 1:1)", "defect": "an oxygen vacancy", "method": "Plane-wave PAW DFT in VASP 6.6.1, with the potentials In_d, Ga_d_GW, Zn, O and H, at 450 eV, in a periodic amorphous cell of about 72 metal atoms, made self-consistent at the one k-point (¼, ¼, ¼). Each run begins with a rough one in PBEsol, which in a charged cell gives a BRMIX warning, as it starts from neutral atoms. Every run is a single point at a structure that r²SCAN relaxed in our DFT code, in a cell that a learned potential had quenched. A defect's structure is a minimum from a search about one site. It needn't be the lowest there, nor its charge the stable one. The cell has one defect for about 100 O, and a uniform background cancels any charge. Its O are matched to the perfect film's by the least movement, which also names any vacant site, and a distance from the defect is from the nearest of that site and its H. r²SCAN and LAK are meta-GGAs, and HSE06 is a screened hybrid. A shift is a core electron's binding energy, as XPS sees it, less its element's mean in the perfect cell. An initial-state shift has no hole, and is that of the depth of r²SCAN's 1s level, for the metals too. A shift with the hole comes from the cost in total energy of taking an electron from one atom's O 1s, In 3d, Ga 2p or Zn 2p shell and out of the cell, while the valence electrons relax, without spin, and the atoms and the other core electrons are held. That cost less the 1s level's depth is set against its mean over eight O, or two atoms of that metal, drawn at random from the perfect cell, and the difference is added to the initial-state shift. A defect's cell is aligned with the perfect one on the levels of the half of the atoms that lie furthest from the defect. The atoms described are any hydroxyl's O, the nearest metal to any H on metal and, where electrons are trapped, the nearby metal or pair of metals whose spheres gain most s electrons in r²SCAN. Beside an H, those must also match the metals that hold the electrons in our DFT code. If that leaves no O or no metal, the most changed one is added, which is that within 4 Å whose 1s level the defect moves most, up or down. In, Ga and Zn count as bonded to O within 2.65, 2.35 and 2.5 Å, and to H within 2.45, 2.2 and 2.25, and H to O within 1.3.", "film's_making": "The film is modelled by 8 cubic, periodic and stoichiometric cells of 162 atoms, with no surface and no hydrogen of their own. A learned potential cooled each from a melt, at 10 K/ps from 1,900 to 700 K, at no pressure. r²SCAN relaxed the cells to zero pressure, though a cube keeps a shear stress of about 1 GPa, and aged them: it put a vacancy (neutral, and +2) or a proton at each O, or a hydride beside each metal atom, relaxed, undid that and relaxed again, and kept any form that was over 0.04 eV lower with no O–O or metal–metal bond. A wider search can still find lower ones. A sputtered or ALD film isn't made so, and its structure may differ.", "known_errors": "An initial-state shift can have the wrong sign beside a defect: in our first 450 or so defects, r²SCAN's hole added 0.4 to 1.0 eV at a hydroxyl, and took 0.3 to 1.0 eV from a metal with trapped electrons, 0.2 ± 0.1 from a hydride's metal and 0.1 ± 0.2 from an O beside a vacancy. Beside a charged defect that was alone, with no free carriers, the shifts would be roughly 0.2 eV higher for each positive charge and lower for each negative one, which can be 100% of them, and that isn't added. The few drawn atoms leave the zero of the shifts with a hole unsure by about 0.04 eV, or 8% of a shift of 0.5 eV. In five defects' cells, a cutoff of 600 eV or four k-points moved r²SCAN's shifts by at most 0.01 eV, or 2% of their mean size. Between gases, such shifts were within about 5% of those of PySCF with all electrons, though each metal had only two or three gases. No larger cell was tried, and no second code has repeated a film.", "lab_check": "Against hydroxyls' measured O 1s shifts in eight crystalline hydroxides and oxyhydroxides, r²SCAN's were 14% (0.16 eV) off on average, mostly too small, which passes our bar of 25%. LAK's and HSE06's were 12% off. In amorphous InGaZnO₄, ZnGa₂O₄ and ZnAl₂O₄, seven separations of O 1s from a metal's line, less the same in that metal's own oxide, were 92% (0.23 eV) off in r²SCAN, which misses that bar, though the sources themselves scatter by 0.1 to 0.3 eV. The shifts of metal–metal bonds in GaSe and InSe had the right sign and were 33% too small, but are too few for a test. No shift at a vacancy or a hydride was checked.", "series": "XPS shifts: oxygen vacancies in amorphous Ga–Zn oxide (Ga:Zn = 1:1)", "cell": {"name": "cell 2, site 155", "atoms_with_no_defect": "Ga36 Zn36 O90", "side_Å": 12.53, "film's_density_g/cm³": 5.17}, "charge": "+2", "metals_about_the_vacant_site_in_the_perfect_film": "GaZn2", "atoms_within_4_Å_of_the_defect_or_described_below,_by_their_numbers_in_this_cell,_xyz_in_Å": "the vacant site: 0.00 0.00 0.00; O 139: 1.24 0.02 -1.10; Ga 28: 0.07 1.33 -1.20; O 114: -1.22 1.63 0.26; Zn 70: 1.89 -0.80 0.55; Zn 68: -2.04 -0.04 0.86; O 136: -1.28 -1.54 1.73; O 91: 1.25 -2.05 1.88; Ga 0: 0.05 3.03 0.95; O 117: 1.49 2.31 1.77; O 112: -0.73 1.59 -2.77; O 148: 0.45 3.14 -0.87; O 130: 0.49 -3.39 -0.32; Zn 65: 2.29 -1.00 -2.43; Ga 22: -0.37 -3.18 1.38; O 145: -3.41 -0.86 -0.38; O 155: 2.99 -1.87 -0.77; O 100: 0.13 0.51 3.65; Ga 16: 1.16 -0.97 3.36; O 141: 3.52 0.24 1.07; Zn 55: -2.64 2.75 -0.61; Ga 3: 3.18 2.05 1.03; Zn 52: -2.82 -2.61 -1.08", "atoms": [{"line": "O 1s of atom 114", "is": "the most changed O within 4 Å", "neighbours_(and_how_many_O_each_metal_has)": "Zn at 1.95 Å (4 O), Ga at 1.97 Å (4 O), Zn at 2.00 Å (4 O), Ga at 2.01 Å (4 O)", "from_the_defect_Å": 2.06, "in_the_perfect_film": "Ga at 1.85 Å (4 O), Zn at 1.92 Å (4 O), Zn at 2.04 Å (5 O)", "moved_from_there_Å": 0.9, "initial-state_shift_in_r²SCAN_eV": 1.45, "of_which_the_change_from_the_perfect_film_eV": 1.52, "shift_with_the_hole_eV": {"r²SCAN": 1.34, "LAK": 1.36, "HSE06": 1.43}}, {"line": "Zn 2p of atom 68", "is": "the most changed metal within 4 Å", "neighbours": "O at 1.90, 1.95, 2.02 and 2.02 Å; nearest metal Ga at 2.81 Å", "from_the_defect_Å": 2.21, "in_the_perfect_film": "O at 1.97, 2.00, 2.04, 2.11 and 2.24 Å; nearest metal Ga at 2.86 Å", "moved_from_there_Å": 0.23, "initial-state_shift_in_r²SCAN_eV": 0.11, "of_which_the_change_from_the_perfect_film_eV": 0.71, "shift_with_the_hole_eV": {"r²SCAN": 0.04, "LAK": -0.01, "HSE06": 0.09}}], "other_atoms_within_4_Å": {"columns": "the atom (and its neighbours), its distance from the defect in Å, its initial-state shift in r²SCAN, and the change in that from the perfect film, in eV", "rows": ["O 139 (GaZn2, was Ga2Zn) 1.66 0.20 -0.26", "Ga 28 (4 O) 1.79 0.40 0.39", "Zn 70 (4 O) 2.12 0.06 0.38", "O 136 (Ga2Zn) 2.65 -0.62 0.12", "O 91 (Ga2Zn) 3.05 -0.29 -0.29", "Ga 0 (4 O) 3.17 0.51 0.37", "O 117 (Ga2Zn) 3.27 0.25 0.12", "O 112 (Ga3) 3.28 0.32 0.45", "O 148 (Ga3, was Ga4) 3.29 0.27 -0.24", "O 130 (Ga2Zn) 3.44 -0.40 -0.01", "Zn 65 (4 O) 3.48 0.55 0.13", "Ga 22 (6 O, was 5 O) 3.49 -0.12 0.00", "O 145 (Zn4) 3.54 0.17 0.05", "O 155 (GaZn3) 3.61 -0.12 -0.14", "O 100 (GaZn2) 3.68 -0.42 -0.10", "Ga 16 (4 O) 3.68 -0.39 -0.29", "O 141 (Ga2Zn2, was GaZn2) 3.69 0.00 0.34", "Zn 55 (4 O) 3.86 0.85 0.37", "Ga 3 (4 O) 3.92 0.12 -0.01", "Zn 52 (4 O) 3.99 -0.13 0.21"]}, "initial-state_shifts_in_r²SCAN_of_the_cell's_89_O": {"mean_change_from_the_perfect_film_of_the_12_within_4_Å_eV": 0.13, "greatest_eV": {"here": 1.45, "at_the_same_sites_in_the_perfect_film": 0.87}, "number_over_+0.8_eV": {"here": 3, "at_the_same_sites_in_the_perfect_film": 2}}, "rough_addition_to_the_shifts_beside_the_defect_if_it_were_alone,_with_no_background_or_free_carriers,_as_a_point_charge_in_the_film's_calculated_static_permittivity_eV": 0.49, "mean_seconds_for_one_hole_on_16_vCPUs,_with_the_last_two_starting_from_r²SCAN's_orbitals": {"the start in PBEsol": 269, "r²SCAN": 296, "LAK": 509, "HSE06": 2766}, "run_times": ["r²SCAN ground state, with core levels and field gradients, in VASP, 2 runs (161 to 162 atoms): 393 to 400 s each on 16 vCPUs (AMD EPYC, Intel Xeon).", "single points with a core hole in r²SCAN, then LAK, then HSE06, in VASP, 2 runs (161 atoms): 3,563 to 4,122 s each on 16 vCPUs (AMD EPYC).", "LAK ground state, with core levels and field gradients, in VASP (161 atoms): 789 s on 16 vCPUs (AMD EPYC).", "HSE06 ground state, with core levels and field gradients, in VASP (161 atoms): 2,906 s on 16 vCPUs (Intel Xeon)."]}